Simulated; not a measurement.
{"formula": "TaWNi6", "space_group": "Pmm2", "property": "plasma frequency and Fermi velocity", "method": {"name": "r²SCAN", "program": "The DFT code and BoltzTraP2 26.3.1", "known_error": "In our tests on 28 metals, its plasma frequencies missed the measured ones by 13% in the median and were mostly too high, most of all in the magnets Fe and FeSn, at 1.7 and 2.6 times the measured."}, "notes": ["BoltzTraP2 interpolated the bands from 896 irreducible k-points. The sums over the Fermi surface are at 300 K, without spin–orbit coupling. The plasma frequency is Drude's, unscreened. All electrons are taken to have one mean free path λ, which isn't calculated. Correlations that make electrons heavier are left out."], "structure": {"cell": {"a": 4.212, "b": 5.02, "c": 4.454}, "sites": [["Ta", "1a", 0, 0, 0], ["W", "1d", 0.5, 0.5, 0.3034], ["Ni", "1b", 0, 0.5, 0.987], ["Ni", "1c", 0.5, 0, 0.3304], ["Ni", "2g", 0, 0.2556, 0.4929], ["Ni", "2h", 0.5, 0.2535, 0.8096]], "relaxed_in": "r²SCAN", "starting_structure": "a calculated one, made by putting other elements into a structure from the Materials Project or the Crystallography Open Database and relaxing it with the learned potential PET-OMat"}, "values": {"plasma_frequency_eV": 3.28, "rms_fermi_velocity_1e5_m_per_s": 2.96, "resistivity_times_mean_free_path_1e-16_ohm_m2": 14.7, "lowest_plasma_frequency_eV": 2.41, "highest_plasma_frequency_eV": 4.24, "resistivity_times_mean_free_path_along_best_axis_1e-16_ohm_m2": 9.15, "resistivity_times_mean_free_path_along_worst_axis_1e-16_ohm_m2": 25.9}, "ground_state": {"method": "r²SCAN", "program": "dft", "energy_above_hull_meV_per_atom": 0, "magnetic_order": "none"}, "notes_on_the_results": {"notes": ["The plasma frequency is 4.24 eV along b, 2.92 along a and 2.41 along c, with a root mean square of 3.28. On their own k-mesh, these sums have 0.56 states per eV and atom at the Fermi level.", "The resistivity times λ is 9.15 × 10⁻¹⁶ Ω m² along b, 18.0 along a and 25.9 along c, with a harmonic mean of 14.7."]}, "run_times": {"this_property": ["r²SCAN single point with band energies (8 atoms, 490 k-points, bands at 144 k-points): 31 s on 4 vCPUs (AMD EPYC).", "r²SCAN single point with band energies, 4 runs (8 atoms, 490 k-points): from 14 s (bands at 320 k-points) to 25 s (bands at 896 k-points) on 16 vCPUs (AMD EPYC), summing to 70 s.", "BoltzTraP2, band interpolation and Boltzmann transport, 3 runs (8 atoms, 5 bands): from 5 s (144 irreducible k-points) to 10 s (896 irreducible k-points) on 4 vCPUs (AMD EPYC), summing to 20 s.", "Together these used 22 vCPU-minutes."]}}